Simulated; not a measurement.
{"formula": "Cs2CoCrS4", "space_group": "Fddd", "property": "orbital make-up of the electronic states", "method": {"name": "r²SCAN+rVV10, with Löwdin's projections of the states", "program": "our DFT code", "known_error": "In our tests on 61 crystals, our DFT code and VASP agreed within 0.05 eV on a centre and 1 point on a share nine times in ten, but another choice of orbitals often changes a share by 10 to 60% of itself, and typically moves a centre by 0.1 eV, or by 0.3 for an early metal's d and 0.7 for a metal's p."}, "notes": ["Our DFT code projects the states on free atoms' orbitals, made orthogonal by Löwdin's method, and our own script averages over energy, so counts and shares are approximate.", "A shell's centre is the mean energy of the middle 80% of its filled states, over all its element's atoms, and its marks are the means around their 10% and 90% points. Its count includes its share of the bonds, so a formally empty shell has one too.", "Energies are from the valence-band top, and states are counted down to −12 eV, or −17 for Cs 5p, Cr 3d and S 3p. A shell may have gaps between its marks, so its centre is a mean and needn't be a level. Weight in a distant band can pull a mark far out, and the centre too.", "The shares of the highest filled and the lowest empty state are means over any states that are degenerate with them. Those within 0.3 eV can differ, since a flatter band nearby can outweigh that state.", "The rest of the states lies in shells that aren't named, such as most elements' outer s, or in no orbital, as between the atoms. Most metals' empty p shells aren't projected on, so their neighbours' counts and shares take in part of that weight.", "The empty d shell of Cs isn't projected on, so the other atoms' shares take in part of that weight.", "These states are calculated without spin–orbit coupling, which would split Cs 5p.", "The remaining notes are on the crystal's structure and ground state.", "r²SCAN's large moments can open a gap in a chalcogenide or pnictide of Fe, Co or Ni that is really a metal, as FeSe is, though a real gap may also be over twice as wide.", "r²SCAN+rVV10 can choose the wrong magnetic order, or give one to a crystal that really has none."], "caution": "The crystal's structure or ground state is in some doubt; see the notes after the results.", "values": {"filled_shells": {"Cs 5p": {"electrons_per_atom": 6.0, "centre_eV": -8.81, "lower_mark_eV": -9.0, "upper_mark_eV": -8.4}, "Co 3d": {"electrons_per_atom": 7.5, "centre_eV": -3.23, "lower_mark_eV": -5.0, "upper_mark_eV": -0.9}, "Cr 3d": {"electrons_per_atom": 5.0, "centre_eV": -3.1, "lower_mark_eV": -6.4, "upper_mark_eV": -0.9}, "S 3p": {"electrons_per_atom": 4.8, "centre_eV": -3.38, "lower_mark_eV": -4.9, "upper_mark_eV": -1.4}}, "shares_within_0.3_eV_of_the_valence_band_top_percent": {"S 3p": 44, "Co 3d": 37, "Cr 3d": 15, "the rest": 4}, "shares_within_0.3_eV_of_the_conduction_band_bottom_percent": {"Co 3d": 36, "S 3p": 30, "Cr 3d": 29, "the rest": 5}, "shares_of_the_highest_filled_state_percent": {"S 3p": 51, "Co 3d": 37, "Cr 3d": 8, "the rest": 4}, "shares_of_the_lowest_empty_state_percent": {"Co 3d": 52, "Cr 3d": 21, "S 3p": 20, "the rest": 7}, "other_spins_edge_below_the_valence_band_top_eV": 0.78, "other_spins_edge_above_the_conduction_band_bottom_eV": 1.16, "top_and_bottom_have_opposite_spins": false}, "structure": {"origin_choice": 2, "cell": {"a": 5.398, "b": 13.775, "c": 24.347}, "sites": [["Cs", "16g", 0.125, 0.125, 0.4479], ["Co", "8a", 0.125, 0.125, 0.125], ["Cr", "8b", 0.125, 0.125, 0.625], ["S", "32h", 0.1171, 0.287, 0.9263]], "relaxed_in": "r²SCAN+rVV10", "starting_structure": "a calculated one from the Alexandria database"}, "ground_state": {"method": "r²SCAN+rVV10", "program": "our DFT code", "energy_above_hull_meV_per_atom": 0, "magnetic_order": "ferrimagnetic", "kind_of_order_is_decided_in_this_method": false}, "notes_on_the_results": {"notes": ["The highest energy at which Cs 5p holds most of the states is −8.59 eV, and the next band begins 2.90 eV above that.", "The remaining notes are on the crystal's structure and ground state.", "The magnetic order is undecided, since the lowest states are too close to rank with confidence."]}, "run_times": {"this_property": ["Our DFT code, r²SCAN+rVV10 single point with density of states (16 atoms, 6×6×6 k-mesh, 11×11×11 k-mesh for the density of states, spin-polarised): 5.8 min on 16 vCPUs (Intel Xeon)."]}}